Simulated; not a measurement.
{"formula": "BAs", "space_group": "F-43m", "property": "surface energy and band edges", "of": {"face": "(3 1 1)", "terminations": ["B, with As at 0.36 Å beneath it as cut", "As, with B at 0.36 Å beneath it as cut"]}, "method": {"name": "r²SCAN on a slab", "program": "dft"}, "notes": ["The cut breaks 15.8 B–As (2.07 Å) bonds per nm², for the two new faces together.", "The slab's two sides differ, so its energy and stress are their means, and any pair of numbers is in the order of the terminations.", "The slab is bare and stoichiometric. A learned potential (PET-OMat) chose its cut.", "The remaining notes are on the crystal's structure and ground state.", "The gap in r²SCAN is typically 20 to 30% too narrow, by our tests."], "caution": "Some of these results are doubtful; see the notes after them.", "values": {"mean_surface_energy_J_per_m2": null, "ionisation_energy_eV": null, "electron_affinity_eV": null}, "structure": {"cell": {"a": 4.784}, "sites": [["B", "4a", 0, 0, 0], ["As", "4c", 0.25, 0.25, 0.25]], "relaxed_in": "r²SCAN", "starting_structure": "a measured one from the Crystallography Open Database", "slab": {"atoms": 60, "thickness_A": 21.6, "surface_cell": {"a": 5.86, "b": 6.77, "gamma": 73.2}}}, "ground_state": {"method": "r²SCAN", "program": "dft", "energy_above_hull_meV_per_atom": 19, "magnetic_order": "none"}, "notes_on_the_results": {"notes": ["As cut, the slab has an electric field inside, from a polar cut or from charge that passes between its sides, and it wasn't relaxed. Another termination of this face needn't have one. Such a field tilts a slab's levels, and makes its energy depend on its thickness. So its figures are unreliable, and none is given as a value."], "on_the_method": {"known_error": "None applies, since it gives no value."}}, "run_times": {"this_property": ["The learned potential PET-OMat, first guess at the structure, which DFT may not use (2 atoms): 9 s on 4 vCPUs (Intel Xeon).", "The learned potential PET-OMat, screening and relaxations of candidate slabs, 5 runs (at most 128 atoms): from 32 s (1 face) to 97 s (7 faces) on 16 vCPUs, summing to 4.8 min.", "r²SCAN relaxation in a fixed cell (18 atoms, 20 k-points, cell with vacuum, 4 steps): 95 s on 4 vCPUs (Intel Xeon).", "r²SCAN relaxation in a fixed cell, 4 runs (cell with vacuum): from 56 s (24 atoms, 35 k-points, 4 steps) to 8.9 min (40 atoms, 64 k-points, 4 steps) on 16 vCPUs, summing to 13 min.", "r²SCAN single point, 14 runs: from 2 s (2 atoms, 324 k-points) to 2.8 min (28 atoms, 36 k-points, cell with vacuum) on 4 vCPUs, summing to 9.3 min.", "r²SCAN single point, 7 runs: from 12 s (16 atoms, 256 k-points, cell with vacuum) to 7.1 min (60 atoms, 80 k-points, cell with vacuum) on 16 vCPUs, summing to 13 min.", "r²SCAN single point with band energies, 2 runs (cell with vacuum): 28 s (24 atoms, 54 k-points, bands at 37 k-points) and 1.7 min (40 atoms, 144 k-points, bands at 17 k-points) on 16 vCPUs (AMD EPYC).", "r²SCAN single point with band energies, 2 runs (2 atoms, bands at 1 k-point): 2 s (8×8×8 k-mesh) and 2 s (6×6×6 k-mesh) on 4 vCPUs (Intel Xeon).", "HSE06 single point with band energies (2 atoms, 8×8×8 k-mesh, bands at 2 k-points): 7 s on 16 vCPUs (Intel Xeon).", "HSE06 single point, 2 runs (cell with vacuum): 51 s (18 atoms, 20 k-points) and 5.4 min (28 atoms, 25 k-points) on 16 vCPUs (AMD EPYC).", "Together these used 11 vCPU-hours.", "These runs were for 5 cuts of its faces together."]}}